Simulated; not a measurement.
{"formula": "ScMg2Pd2", "space_group": "C2/m", "property": "electric field gradients and quadrupole couplings", "method": {"name": "r²SCAN", "program": "our DFT code", "known_error": "In our tests on 74 crystals, 83 quadrupole couplings of various elements lay typically 10% from the measured ones, and within 25% four times in five, though small ones can be far off."}, "notes": ["The gradients are for atoms at rest. Vzz is the tensor's principal value of largest size. A coupling is the size of eQVzz/h, for the isotope's tabulated quadrupole moment Q (Stone, IAEA, INDC(NDS)-0833, 2021).", "The gradient at Pd is what is left of large parts that cancel. In our repeats of gradients over 0.3 × 10²¹ V/m² that passed our other checks, our DFT code's and VASP's sizes differed by over a quarter at 3 of 36 sites of Pd and 12 of 55 of Pt."], "caution": "Some of these results are doubtful; see the notes after them.", "values": {"sites": {"Sc": {"Vzz_1e21_V_per_m2": 4.17, "asymmetry": 0.1, "Vzz_axis": "at 73° to its shortest bond (to Pd)", "isotope": "45Sc", "quadrupole_coupling_size_MHz": 22.2, "highest_NQR_line_MHz": 4.75}, "Mg": {"Vzz_1e21_V_per_m2": 0.37, "asymmetry": 0.52, "isotope": "25Mg", "quadrupole_coupling_size_MHz": 1.8, "highest_NQR_line_MHz": 0.515}, "Pd": {"Vzz_1e21_V_per_m2": -6.1, "asymmetry": 0.56, "isotope": "105Pd", "quadrupole_coupling_size_MHz": 97.4, "highest_NQR_line_MHz": 27.7}}}, "structure": {"cell": {"a": 8.395, "b": 4.278, "c": 5.934, "beta": 124.52}, "sites": [["Sc", "2a", 0, 0, 0], ["Mg", "4i", 0.2033, 0, 0.6362], ["Pd", "4i", 0.4093, 0, 0.2074]], "relaxed_in": "r²SCAN", "starting_structure": "a calculated one from the Alexandria database"}, "ground_state": {"method": "r²SCAN", "program": "our DFT code", "energy_above_hull_meV_per_atom": 62, "magnetic_order": "none"}, "notes_on_the_results": {"notes": ["At Mg and Pd, a coarser mesh of k-points may change the gradient by up to a quarter, or by 0.04 × 10²¹ V/m² where it is small."]}, "run_times": {"this_property": ["Our DFT code, r²SCAN single point with electric field gradients, 2 runs (5 atoms): 7 s (2,160 k-points) and 14 s (4,800 k-points) on 16 vCPUs (AMD EPYC)."]}}